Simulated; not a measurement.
{"formula": "Sr5Nb4O15", "space_group": "P-3c1", "property": "relaxed structure and ground state", "method": {"name": "revPBE+D3", "program": "dft", "in_general": "The crystal is relaxed with density functional theory in a plane-wave PAW code, using revPBE+D3, with spin. That is revPBE, a GGA functional, with the D3(BJ) correction for dispersion forces. DFT starts from a learned potential's guess (PET-MAD or PET-OMat) where that lies near the starting structure, and from the starting structure too where the guess goes far. A few collinear magnetic orders are tried wherever a moment survives, and the relaxation keeps the starting symmetry unless such an order lowers it. All this is at 0 K, for perfectly ordered crystals, without zero-point energy, spin–orbit coupling or a Hubbard U."}, "structure": {"cell": {"a": 5.678, "c": 22.944}, "sites": [["Sr", "2a", 0, 0, 0.25], ["Sr", "4d", "1/3", "2/3", 0.0304], ["Sr", "4d", "1/3", "2/3", 0.3582], ["Nb", "4c", 0, 0, 0.0902], ["Nb", "4d", "1/3", "2/3", 0.1971], ["O", "6f", 0.4541, 0, 0.25], ["O", "12g", 0.1006, 0.3329, 0.4448], ["O", "12g", 0.1171, 0.332, 0.6537]], "relaxed_in": "revPBE+D3", "starting_structure": "a measured one from the Crystallography Open Database", "before_relaxation": {"space_group": "P-3c1", "cell": {"a": 5.666, "c": 22.968}, "sites": [["Sr", "2a", 0, 0, 0.25], ["Sr", "4d", "1/3", "2/3", 0.0311], ["Sr", "4d", "1/3", "2/3", 0.3578], ["Nb", "4c", 0, 0, 0.0908], ["Nb", "4d", "1/3", "2/3", 0.1972], ["O", "6f", 0.4639, 0, 0.25], ["O", "12g", 0.1096, 0.3327, 0.4443], ["O", "12g", 0.1252, 0.3339, 0.6535]]}}, "values": {"volume_Å3_per_atom": 13.35, "density_g_per_cm3": 5.44, "formation_energy_eV_per_atom": -2.909, "band_gap_eV": 3.02, "least_direct_gap_eV": 3.06, "magnetic_order": "none"}, "measured": ["Measured at an unlisted temperature: a = 5.666 Å and c = 22.968 Å (Teneze et al., Zeitschrift für Kristallographie - New Crystal Structures 215, 11, 2000; COD 8101224). The relaxed volume is 0.3% larger. In the measured cell, the relaxed fractional coordinates put every atom within 0.06 Å of its measured place."], "notes_on_the_results": {"notes": ["Relaxed Sr₅Nb₄O₁₅: space group P-3c1, 48 atoms in the primitive cell, 13.35 Å³ per atom, 5.44 g/cm³", "Neighbours: Sr1 has 12 O (3 at 2.58, 6 at 2.76 and 3 at 3.10 Å) [SrO₁₂ cuboctahedron]. Sr2 has 12 O (6 at 2.53 to 2.59 and 6 at 3.26 to 3.28 Å) [distorted SrO₁₂ anticuboctahedron]. Sr3 has 12 O (6 at 2.58 to 2.60 and 6 at 2.99 to 3.13 Å) [distorted SrO₁₂ cuboctahedron]. Nb1 has 6 O (3 at 1.86 and 3 at 2.20 Å) [NbO₆ octahedron, uneven bonds, angles 81 to 103°]. Nb2 has 6 O (3 at 1.94 and 3 at 2.06 Å) [NbO₆ octahedron, angles 87 to 96°]. O1 has 2 Nb at 2.06 Å (165° apart) and 4 Sr (1 at 2.58, 2 at 2.99 and 1 at 3.10 Å). O2 has 1 Nb at 1.86 Å and 3 Sr (1 at 2.53, 1 at 2.59 and 1 at 2.60 Å). O3 has 2 Nb at 1.94 and 2.20 Å (161° apart) and 4 Sr (2 at 2.58 to 2.76 and 2 at 3.13 to 3.28 Å). The shortest Sr–Nb distance is 3.49 Å and Sr–Sr 3.56 Å.", "Formation energy: −2.909 eV per atom, from fcc Sr (space group Fm-3m), bcc Nb (space group Im-3m) and O₂ molecules.", "Magnetism: no moments survive from a start with parallel spins.", "Band gap (revPBE+D3): 3.02 eV, indirect, from M to Γ. The least direct gap is 3.06 eV, at Γ."]}, "run_times": {"this_calculation": ["The learned potential PET-MAD, first guess at the structure, which DFT may not use (48 atoms): 15 s on 4 vCPUs (AMD EPYC).", "revPBE+D3 single point (48 atoms, 16 k-points, spin-polarised): 20 s on 4 vCPUs (AMD EPYC).", "revPBE+D3 single point (48 atoms, 98 k-points): 15 s on 16 vCPUs (AMD EPYC).", "revPBE+D3 relaxation (48 atoms, 16 k-points, 7 steps): 7 s on 16 vCPUs (AMD EPYC).", "revPBE+D3 single point with band energies, 2 runs (48 atoms, 16 k-points): 9 s (bands at 14 k-points) and 16 s (bands at 34 k-points) on 16 vCPUs (AMD EPYC).", "revPBE+D3 single point with band energies (48 atoms, 16 k-points, bands at 6 k-points): 16 s on 4 vCPUs (AMD EPYC).", "s-dftd3, D3 dispersion energies at several volumes (48 atoms): 1 s on 4 vCPUs (AMD EPYC).", "Together these used 16 vCPU-minutes."]}}